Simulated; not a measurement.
{"material": "amorphous Zn₄₂Sn₃₁Ga₂₂In₅ oxide", "nominal_atomic_percent": {"Ga": 9.0, "In": 2.04, "O": 59.1, "Sn": 12.68, "Zn": 17.18}, "how_its_cells_were_made": "The learned potential PET-MAD-S 1.6 cooled 6 melts of about 99 atoms (starting temperature 3400 to 4000 K) at 76 to 87 K/ps, with its pressure corrected to DFT's, to 45% of their starting temperature, and then to 300 K in a few ps. VASP, in r²SCAN+rVV10 without spin, then relaxed each glass's atoms and volume at 0 K. Springs kept the hot anions from pairing. So fast a quench leaves more disorder than a real glass has, and the composition may really crystallise or unmix.", "cell": "Number 1 of 6. One cell's values scatter about the glass's.", "atoms_in_the_cell": {"Ga": 8, "In": 2, "O": 58, "Sn": 13, "Zn": 17}, "structure": {"method": "A learned potential's quench, last relaxed in r²SCAN+rVV10 by our DFT code.", "cubic_cell_side_angstrom": 10.646, "positions_angstrom": {"Ga": [[8.49, 6.57, 9.31], [3.27, 8.87, 8.52], [2.32, 0.12, 0.6], [0.49, 8.78, 10.31], [8.37, 0.46, 6.77], [10.34, 6.92, 4.09], [1.08, 9.23, 6.18], [7.76, 6.87, 2.17]], "In": [[5.89, 7.67, 7.73], [7.16, 9.43, 4.46]], "O": [[7.09, 5.11, 1.68], [7.59, 2.47, 2.26], [3.13, 10.3, 4.08], [5.1, 2.24, 4.08], [2.43, 1.31, 2.31], [0.9, 5.62, 4.57], [4.71, 2.64, 1.59], [4.65, 1.05, 6.56], [7.48, 1.13, 5.31], [7.47, 0.44, 8.38], [3.51, 6.43, 5.3], [9.21, 5.87, 7.71], [5.69, 8.71, 5.8], [6.85, 7.79, 0.8], [1.66, 1.69, 10.61], [8.6, 9.98, 3.0], [2.08, 9.63, 9.68], [8.84, 6.71, 5.13], [9.62, 1.61, 7.61], [3.95, 10.08, 1.23], [1.61, 6.85, 2.33], [3.71, 7.05, 8.28], [9.59, 6.92, 2.37], [9.64, 3.72, 5.46], [5.03, 9.27, 8.79], [5.87, 10.22, 2.87], [6.7, 6.14, 9.14], [0.57, 0.23, 5.54], [9.47, 2.53, 10.17], [4.29, 1.64, 9.34], [10.29, 1.88, 3.58], [0.74, 8.49, 4.39], [4.19, 7.05, 0.5], [7.01, 3.35, 10.15], [4.35, 3.85, 7.01], [2.21, 4.01, 2.95], [6.58, 7.61, 3.39], [9.28, 5.38, 10.56], [9.34, 8.04, 10.34], [3.85, 7.88, 3.14], [6.91, 10.57, 0.21], [4.53, 4.68, 9.79], [10.13, 10.34, 9.72], [8.8, 9.57, 5.85], [1.57, 1.84, 7.86], [1.75, 2.82, 5.28], [2.75, 9.42, 6.85], [1.84, 4.71, 0.39], [7.21, 3.48, 7.21], [1.07, 9.55, 1.42], [1.1, 7.01, 10.16], [0.29, 8.06, 7.33], [10.11, 4.24, 2.12], [7.87, 8.29, 8.27], [4.82, 5.34, 3.19], [1.92, 5.07, 8.21], [7.16, 4.01, 4.5], [6.37, 6.04, 6.42]], "Sn": [[5.18, 8.46, 1.71], [8.12, 4.98, 6.07], [3.46, 2.2, 7.61], [0.28, 5.84, 1.06], [4.35, 0.91, 2.77], [0.23, 1.5, 9.3], [5.92, 3.73, 2.93], [0.46, 3.73, 3.94], [8.49, 3.71, 0.85], [2.89, 5.78, 3.53], [8.21, 9.62, 9.75], [2.94, 5.92, 9.85], [2.12, 8.81, 2.94]], "Zn": [[0.49, 6.19, 7.85], [9.95, 10.59, 4.11], [9.08, 7.87, 6.73], [5.16, 2.96, 10.42], [7.53, 0.5, 1.94], [5.98, 2.4, 5.86], [8.46, 2.44, 4.19], [8.01, 2.5, 8.71], [5.66, 0.34, 9.23], [0.28, 2.2, 6.35], [4.24, 9.97, 5.76], [5.84, 4.63, 8.13], [5.8, 5.92, 0.2], [1.82, 1.19, 4.25], [2.39, 3.05, 1.27], [5.43, 6.75, 4.79], [3.17, 5.45, 6.83]]}}, "density": {"method": "The volume that VASP's r²SCAN+rVV10 gave after the learned potential's quench.", "known_error": "It was 4% from the measured density (root mean square) in 45 oxide glasses and dense films.", "g_per_cm3": 6.01}, "thermal_conductivity": {"method": "Calculated by the harmonic theory of Allen and Feldman, in r²SCAN+rVV10 without spin, by our plane-wave PAW DFT code. That relaxed the cell's atoms again at its volume, to 0.003 eV/Å, and found its force constants by perturbation theory, at 500 eV and Γ. They were interpolated to 4×4×4 wavevectors, with the long-ranged forces of the Born charges. A mode's diffusivity sums its couplings to the others by the heat flux, and we gave that sum's delta function a Gaussian's standard deviation of 1 meV, which is four spacings of the lower half of the modes. The modes have Bose–Einstein statistics, and the structure is frozen at every temperature. Anharmonicity, the long free paths of sound waves, any electrons' heat and a film's interfaces are left out.", "known_error": "It usually reads low, and it failed its check on films. For about 55 bulk oxide glasses at room temperature, it gave a median 0.8 of the measured value, and 0.65 to 1.1 for eight in ten. About a quarter of those were measured as diffusivities, which we multiplied by our own heat capacities. For 19 oxide and nitride films the median was 0.8 too, but that range was 0.5 to 1.6, and it predicted the changes between one laboratory's films no better than assuming none. In–Zn and In–Ga–Zn oxides read 0.45 to 0.75, and no oxide of Hf or Zr could be checked. Other temperatures are nearly unchecked, and the cold values can be much lower still, as Si₃N₄'s was at 100 K.", "at_300_k_w_per_m_k": 0.807, "along_x_y_and_z_at_300_k_w_per_m_k": [0.869, 0.793, 0.758], "by_temperature_w_per_m_k": {"100 K": 0.452, "150 K": 0.596, "200 K": 0.694, "250 K": 0.76, "300 K": 0.807, "400 K": 0.863, "500 K": 0.894, "600 K": 0.912}}, "dielectric_response": {"method": "Perturbation theory in r²SCAN+rVV10 by our DFT code, on a shifted 2×2×2 mesh, with the ions' part from the harmonic modes at Γ. One soft mode can dominate that part in a cell.", "known_error": "These weren't themselves checked against measurements. In 356 oxide cells both constants were a median 2% above those of a method in VASP, whose static constant erred by about 25% against measured oxides. That one was 1.6 to 1.8 times too high for five of nine films with much La or Zr, and only 0.4 to 0.6 of the four highest measured constants, those of Nb₂O₅, SrTa₂O₆, LaLuO₃ and a bismuth borate.", "electronic_dielectric_constant": 4.14, "static_dielectric_constant": 13.8, "mean_born_charges_e": {"Ga": 2.96, "In": 3.26, "O": -2.05, "Sn": 4.01, "Zn": 2.14}}, "run_times": ["r²SCAN+rVV10 relaxation, perturbation theory with a field and Allen–Feldman sums in our DFT code (98 atoms): 638 s on 16 vCPUs (AMD EPYC)."]}